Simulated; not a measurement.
{"formula": "Sr2TbAlSe5", "space_group": "Cmc2_1", "property": "point defect", "of": {"defect": "Zr on Tb's site"}, "method": {"name": "DD-RSH-CAM supercell at one k-point, with the atoms held where r²SCAN+rVV10 left them after a search in PBEsol, and corrected for its size", "program": "VASP 6.6.1, with our DFT code for the band gap and the permittivities, and pydefect 0.10.1 for the correction", "known_error": "Seventeen donors' levels were 0.19 eV from measured ones on average, but the six deeper than 0.1 eV were 0.4 off and the worst 1.7."}, "notes": ["Charges from +1 to −1 were calculated, in a supercell of 54 atoms whose images lie 11.0 Å apart. There, at one mean-value k-point, away from Γ, VASP relaxed ten defect structures with PBEsol, and then, with r²SCAN+rVV10, the best at each charge that the defect held. A relaxation stops, often at its first step in the second functional, once it is predicted to gain under 4 meV more in the first or 8 meV in the second, and that gain is counted. One that runs out of steps may have up to 50 meV left. The size correction (after Kumagai and Oba) uses a static permittivity of 12.5 to 13.1 by axis.", "Where Zr has a partly filled d or f shell, its levels are less sure, since its structures and spins come from semilocal functionals, and a hybrid too can misplace such a shell.", "Only the nearest neighbours are listed, so longer bonds may be left out.", "The remaining notes are on the crystal's structure and ground state.", "Tb is calculated as trivalent, with its 4f electrons held in the core, so their moment and levels are left out. Its PAW file is pslibrary's, regenerated with an added f projector that was set by agreement with VASP.", "The gap in r²SCAN+rVV10 is usually too narrow, but the 4f levels that are left out, above all Pr's and Tb's, can really lie inside a wide gap, and make the real one narrower still."], "structure": {"cell": {"a": 4.088, "b": 18.367, "c": 12.823}, "sites": [["Sr", "4a", 0, 0.1168, 0], ["Sr", "4a", 0, 0.1248, 0.3561], ["Tb", "4a", 0, 0.2064, 0.655], ["Al", "4a", 0, 0.4425, 0.2549], ["Se", "4a", 0, 0.0423, 0.6505], ["Se", "4a", 0, 0.2941, 0.0053], ["Se", "4a", 0, 0.3166, 0.3137], ["Se", "4a", 0, 0.356, 0.6761], ["Se", "4a", 0, 0.4975, 0.9148]], "relaxed_in": "r²SCAN+rVV10", "starting_structure": "a calculated one from the Alexandria database"}, "values": {"host_band_gap_eV": 2.89, "stable_charges": [1, 0], "further_charges_may_be_stable": true, "transition_levels": [{"charges": "+1/0", "above_valence_band_eV": 2.23, "below_conduction_band_eV": 0.67}]}, "ground_state": {"method": "r²SCAN+rVV10", "program": "our DFT code", "energy_above_hull_meV_per_atom": 8, "magnetic_order_without_4f_moments": "none"}, "notes_on_the_results": {"notes": ["VASP then ran DD-RSH-CAM on four of the defect's structures and on the perfect cell, with the atoms held. Those are the states that were stable in r²SCAN or might become so, with any other spin that lay lowest in PBEsol but that neither of the two could hold, and the hybrid hasn't tested any other charge. The valence-band top is the perfect cell's highest level, moved by r²SCAN's step from its k-point to the true top, and the gap of 2.9 eV is DD-RSH-CAM's by our DFT code. The 4f electrons of Tb are held in the core, so any band edge, level or trapping that they would bring is left out. DD-RSH-CAM's share of exact exchange falls from 100% at short range to 18% at long range, which is the inverse of the crystal's electronic permittivity, and is half way between at 0.4 Å.", "As the Fermi level rises through the gap, the defect's charge goes from +1 to 0. (+1/0) lies 2.23 eV above the valence-band top and 0.67 eV below the conduction-band bottom. No negative state was found to be stable in the gap (but no starting structure put a second electron into the first one's distortion).", "Counting from the valence-band top, the study from r²SCAN+rVV10's energies, in HSE06's gap of 2.5 eV, has (+1/0) at 1.77 eV. That puts (+1/0) 0.70 eV below HSE06's conduction-band bottom. That study's energy at a charge of 0 isn't plain r²SCAN's, whose self-interaction tends to spread a carrier. The trapped electron's energy is taken from its orbital, as calculated in the same structure without that carrier.", "At a charge of +1, it has 6 Se at 2.60 to 2.94 Å, where Tb had 6 Se at 2.76 to 3.01 Å. At a charge of 0, with one unpaired electron and 80% of the atoms' spin on one Zr, it has 6 Se at 2.62 to 2.91 Å, where Tb had 6 Se at 2.76 to 3.01 Å.", "With self-interaction taken out, the study in r²SCAN traps an electron 0.70 eV from the conduction-band bottom, at a charge of 0. Methods can differ by half an eV or more on such a carrier, even on one structure."]}, "run_times": {"this_property": ["Our DFT code, r²SCAN DFPT permittivity and Born charges with their ground state (18 atoms, 40 k-points, 384-point k-mesh for the field's response in a reduced basis): 11 min on 16 vCPUs (Intel Xeon).", "Our DFT code, RPA@r²SCAN dielectric matrix at one q-point with its ground state (18 atoms, 3 k-points, 2,008 empty bands, 150 eV screening cutoff): 4.6 min on 16 vCPUs (Intel Xeon).", "Our DFT code, DD-RSH-CAM single point (18 atoms, 20 k-points): 3.7 min on 16 vCPUs (Intel Xeon).", "Our DFT code, r²SCAN single point, 2 runs (18 atoms): 32 s (20 k-points) and 84 s (80 k-points) on 4 vCPUs (Intel Xeon).", "Our DFT code, r²SCAN single point with band energies (18 atoms, 20 k-points, bands at 48 k-points): 29 s on 16 vCPUs (Intel Xeon).", "Our DFT code, r²SCAN single point with band energies, 2 runs (18 atoms): 26 s (20 k-points, bands at 9 k-points) and 61 s (81 k-points, bands at 4 k-points) on 4 vCPUs (Intel Xeon).", "Our DFT code, HSE06 single point (18 atoms, 20 k-points): 3.3 min on 16 vCPUs (Intel Xeon).", "Our DFT code, r²SCAN DFPT Γ-point phonons, permittivity and Born charges with their ground state (18 atoms, 40 k-points, 384-point k-mesh for the field's response in a reduced basis): 40 min on 16 vCPUs (Intel Xeon).", "pydefect, finite-size charge corrections, 19 runs: 2 to 5 s each on 4 vCPUs (AMD EPYC), summing to 61 s.", "Its runs, timed or not, include those on the perfect crystal, and the semilocal search for the defect's structures."]}}